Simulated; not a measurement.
{"formula": "MgZn3S4", "space_group": "I-42m", "property": "large polarons", "method": {"name": "r²SCAN, by Fröhlich's model and Feynman's solution of it, from the band masses, the Born charges and the vibrations at Γ", "program": "dft", "known_error": "In our tests on six simple semiconductors and halides, the electrons' coupling lay within 20% of the value that follows from measurements in five (listed by Devreese, arXiv:cond-mat/0004497) and was half of it in CuCl (whose measured phonon we took from memory), and holes, edges of d or f bands and compounds of Pb, Bi or Po weren't tested."}, "notes": ["Masses are in electron masses, at the polar phonons' energy from each band edge, and α is the Fröhlich coupling. The model leaves out short-range forces, which can trap a carrier whatever its α.", "The remaining notes are on the crystal's structure and ground state.", "The gap in r²SCAN is typically 20 to 30% too narrow, by our tests."], "values": {"electron_frohlich_coupling": 0.625, "electron_polaron_binding_meV": 28, "electron_polaron_mass_m_e": 0.25, "hole_frohlich_coupling": 1.28, "hole_polaron_binding_meV": 58, "hole_polaron_mass_m_e": 1.2, "mean_longitudinal_polar_phonon_meV": 44}, "structure": {"cell": {"a": 5.459, "c": 10.907}, "sites": [["Mg", "2a", 0, 0, 0], ["Zn", "2b", 0, 0, 0.5], ["Zn", "4d", 0, 0.5, 0.25], ["S", "8i", 0.2423, 0.2423, 0.3718]], "relaxed_in": "r²SCAN", "starting_structure": "a calculated one from the Alexandria database"}, "ground_state": {"method": "r²SCAN", "program": "dft", "energy_above_hull_meV_per_atom": 17, "magnetic_order": "none"}, "notes_on_the_results": {"notes": ["ε∞ is 4.95 and ε₀ is 7.94, and 1/ε∞ − 1/ε₀, as a mean over directions, is 0.0759. The longitudinal polar modes that screen most lie between 39 and 49 meV.", "Electrons, at Γ: the conductivity mass is 0.22, and α uses ⟨√m⟩² = 0.22. Summed over the polar modes, α is 0.63, and with a mean phonon of 44 meV the length √(ħ/2mω) is 19.7 Å. The polaron is bound by 28.0 meV, and its mass is 0.25.", "Holes, at Γ: the conductivity mass is 0.92, and α uses ⟨√m⟩² = 0.93, over 3 bands. Summed over the polar modes, α is 1.28, and with a mean phonon of 44 meV the length √(ħ/2mω) is 9.6 Å. The polaron is bound by 58.0 meV, and its mass is 1.2. By direction and band, the masses run from about 0.19 to 4.1 or more, so one mass stands for them only roughly. The band is no ellipsoid, and by a rough estimate its warping could change the polaron's mass by a tenth to a fifth.", "Each band within 0.12 eV of an edge is calculated out to 0.4 Å⁻¹ from it, and interpolated smoothly between the calculated directions. The conductivity mass is from the carriers' mean squared speed in those bands, by Boltzmann's weights. Their kT is set to two fifths of the phonons' energy, so that a parabolic band's current would be carried at that energy.", "For the coupling and the range of masses, a band is taken as a parabola in each direction, which understates α and the polaron's mass where it flattens further out. Where it doesn't reach the phonons' energy, the parabola is fitted where it comes nearest to that, and is rough. In the coupling, a split-off band counts by its Boltzmann factor at 300 K, or is left out if it's over 0.04 eV away and flat in some direction. A polaron's mass is the conductivity mass times the factor that Feynman's whole solution gives for the ellipsoid that best fits its band."]}, "run_times": {"this_property": ["r²SCAN DFPT Γ-point phonons, permittivity and Born charges with their ground state (8 atoms, 5×5×5 k-mesh, further k-points of its own for the field's response): 21 s on 16 vCPUs (AMD EPYC).", "r²SCAN single point with band energies (8 atoms, 75 k-points, bands at 49 k-points): 9 s on 4 vCPUs (AMD EPYC).", "r²SCAN single point with band energies (8 atoms, 75 k-points, bands at 169 k-points): 25 s on 4 vCPUs (Intel Xeon).", "Together these used 7.9 vCPU-minutes."]}}